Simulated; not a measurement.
{"formula": "Li(O2)4", "space_group": "R-3m", "property": "electric field gradients and quadrupole couplings", "method": {"name": "r²SCAN", "program": "dft", "known_error": "These runs use the DFT code's usual PAW data, as the ground state did."}, "notes": ["The gradients are for atoms at rest. Vzz is the tensor's principal value of largest size. A coupling is the size of eQVzz/h, for the isotope's tabulated quadrupole moment Q (Stone, IAEA, INDC(NDS)-0833, 2021). A site's number counts its element's sites in the structure's order.", "The gradients are those of the magnetic state, whose order, uneven filling of the orbitals or slight distortion can give a site a gradient or an asymmetry that the structure's symmetry forbids. Where it makes a site's atoms differ, the largest is given. An NQR line leaves out the hyperfine field of that order, which would split it.", "The remaining notes are on the crystal's structure and ground state.", "r²SCAN can give a metal moments that are too large, or that the real one lacks, and can choose the wrong order."], "caution": "Some of these results are doubtful; see the notes after them.", "values": {"sites": {"Li": {"Vzz_1e21_V_per_m2": -0.1, "asymmetry": 0.0, "Vzz_axis": "along c", "isotope": "7Li", "quadrupole_coupling_size_MHz": 0.098, "highest_NQR_line_MHz": 0.049}, "O1": {"Vzz_1e21_V_per_m2": 13.2, "asymmetry": 0.0, "isotope": "17O", "quadrupole_coupling_size_MHz": 8.17, "highest_NQR_line_MHz": 2.45}, "O2": {"Vzz_1e21_V_per_m2": 17.1, "asymmetry": 0.47, "isotope": "17O", "quadrupole_coupling_size_MHz": 10.6, "highest_NQR_line_MHz": 3.05}}}, "structure": {"cell": {"a": 5.764, "c": 11.387}, "sites": [["Li", "3a", 0, 0, 0], ["O", "6c", 0, 0, 0.4472], ["O", "18h", 0.1661, 0.8339, 0.7789]], "relaxed_in": "r²SCAN", "starting_structure": "a calculated one from the Materials Project"}, "ground_state": {"method": "r²SCAN", "program": "dft", "energy_above_hull_meV_per_atom": 56, "magnetic_order": "ferrimagnetic", "kind_of_order_is_decided_in_this_method": false}, "notes_on_the_results": {"notes": ["At O1 and O2, a coarser mesh of k-points may change the gradient by up to a quarter, or by 0.04 × 10²¹ V/m² where it is small.", "The remaining notes are on the crystal's structure and ground state.", "The crystal's relaxation began in space group Cm with 9 atoms in the primitive cell, and ended within 0.03 Å of the higher symmetry of space group R-3m.", "The magnetic order is undecided, since the lowest states are too close to rank with confidence.", "The crystal's O₂ or O₃ groups have unpaired electrons, which r²SCAN spreads into a band. The superoxides of K, Rb and Cs are really insulators (Kováčik et al., 2012, arXiv:1206.1423), and this crystal may well be one too."]}, "run_times": {"this_property": ["r²SCAN single point with electric field gradients (9 atoms, 3,724 k-points, spin-polarised): 58 s on 16 vCPUs (Intel Xeon).", "r²SCAN single point with electric field gradients on a coarser k-mesh as a check (9 atoms, 1,694 k-points, spin-polarised): 1.9 min on 4 vCPUs (Intel Xeon).", "Together these used 23 vCPU-minutes."]}}